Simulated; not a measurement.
{"formula": "LaMgCoGa2", "space_group": "P4/mmm", "property": "orbital make-up of the electronic states", "method": {"name": "r²SCAN, with Löwdin's projections of the states", "program": "our DFT code", "known_error": "In our tests on 61 crystals, our DFT code and VASP agreed within 0.05 eV on a centre and 1 point on a share nine times in ten, but another choice of orbitals often changes a share by 10 to 60% of itself, and typically moves a centre by 0.1 eV, or by 0.3 for an early metal's d and 0.7 for a metal's p."}, "notes": ["Our DFT code projects the states on free atoms' orbitals, made orthogonal by Löwdin's method, and our own script averages over energy, so counts and shares are approximate.", "A shell's centre is the mean energy of the middle 80% of its filled states, over all its element's atoms, and its marks are the means around their 10% and 90% points. Its count includes its share of the bonds, so a formally empty shell has one too.", "Energies are from the Fermi level, and states are counted down to −12 eV, or −17 for La 5d, Ga 4s and Ga 4p. A shell may have gaps between its marks, so its centre is a mean and needn't be a level. Weight in a distant band can pull a mark far out, and the centre too.", "Densities of states are of both spins, and are converged to about 5%, except beside narrow peaks and in dips. Those at the Fermi level are averaged over about 0.1 eV, so beside a steep edge they take in its tail.", "The rest of the states lies in shells that aren't named, such as most elements' outer s, or in no orbital, as between the atoms. Most metals' empty p shells aren't projected on, so their neighbours' counts and shares take in part of that weight.", "The d shell of La is wide enough to take in part of the neighbours' states, so its weight in the filled states and at the Fermi level can be too high.", "The f shell of La is empty in the free atom, so its count is mixed in from other states, and its weight in the filled states and at the Fermi level depends much on the projection.", "The remaining notes are on the crystal's structure and ground state.", "r²SCAN puts the magnetic metals Cr, Fe and Co too low in energy beside many of their compounds, so one that has been made can seem unstable, most of all where that element is among its competing phases."], "caution": "The crystal's structure or ground state is in some doubt; see the notes after the results.", "structure": {"cell": {"a": 4.605, "c": 4.724}, "sites": [["La", "1a", 0, 0, 0], ["Mg", "1c", 0.5, 0.5, 0], ["Co", "1d", 0.5, 0.5, 0.5], ["Ga", "2e", 0, 0.5, 0.5]], "relaxed_in": "r²SCAN", "starting_structure": "a calculated one from the Alexandria database"}, "values": {"filled_shells": {"La 5d": {"electrons_per_atom": 2.6, "centre_eV": -2.14, "lower_mark_eV": -6.1, "upper_mark_eV": -0.5}, "La 4f": {"electrons_per_atom": 0.1, "centre_eV": -1.56, "lower_mark_eV": -4.3, "upper_mark_eV": -0.4}, "Co 3d": {"electrons_per_atom": 8.1, "centre_eV": -2.14, "lower_mark_eV": -3.2, "upper_mark_eV": -0.9}, "Ga 4s": {"electrons_per_atom": 1.2, "centre_eV": -6.45, "lower_mark_eV": -8.3, "upper_mark_eV": -3.9}, "Ga 4p": {"electrons_per_atom": 2.3, "centre_eV": -2.67, "lower_mark_eV": -5.8, "upper_mark_eV": -0.9}}, "states_at_the_fermi_level_per_eV_per_atom": 0.16, "mean_states_per_eV_per_atom_in_ranges_from_the_fermi_level": {"−1.5 to 0 eV": 0.53, "−0.3 to 0 eV": 0.2, "0 to 0.3 eV": 0.16, "0 to 1.5 eV": 0.67}, "shares_at_the_fermi_level_percent": {"La 5d": 32, "Ga 4p": 30, "Co 3d": 28, "La 4f": 4, "the rest": 7}, "states_at_the_fermi_level_per_eV_per_atom_of_its_element": {"La 5d": 0.26, "La 4f": 0.032, "Co 3d": 0.23, "Ga 4s": 0.002, "Ga 4p": 0.12}}, "ground_state": {"method": "r²SCAN", "program": "our DFT code", "energy_above_hull_meV_per_atom": 147, "magnetic_order": "antiferromagnetic"}, "notes_on_the_results": {"notes": ["Within 1.5 eV of the Fermi level the density of states, per eV and atom and averaged over about 0.1 eV, is highest (1.31) at the upper end of that range. Within 1.5 eV of the Fermi level it is lowest (0.14) at +0.10 eV.", "The remaining notes are on the crystal's structure and ground state.", "Only some starts reach its moments, and DFT often gives such a metal moments that the real one lacks, so this one's may not be real."]}, "run_times": {"this_property": ["Our DFT code, r²SCAN single point with density of states (10 atoms, 256 k-points, 1,372-point k-mesh for the density of states, spin-polarised): 31 s on 16 vCPUs (AMD EPYC)."]}}